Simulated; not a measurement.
{"formula": "Li3CuSe2", "space_group": "Ibam", "property": "relaxed structure and formation energy", "method": {"name": "r²SCAN", "program": "dft", "known_error": "On compounds other than oxides and halides in our tests, it missed measured formation enthalpies by 0.06 eV per atom and volumes by 1.6% on average. Its competing phases and elements may have used any of our builds. Put on one zero, their energies agreed within 0.13 meV per atom in nine of ten, but about one magnetic run in fifty ended in another state."}, "notes": ["A learned potential took the relaxation's first steps, and DFT finished it. No distortion of lower symmetry was looked for, except any that an order of spins or orbitals brings, so the crystal may be unstable against one.", "The hull is built from a list of measured and predicted phases of these elements, in the same method. Most of those were relaxed by a learned potential and then loosely by DFT, which in a few left the potential's cell as it was.", "In our tests the cohesive energies of 22 transition metals missed by 0.4 eV per atom on average, and a compound carries its elements' errors in proportion.", "A label such as Li1 counts that element's sites, in the structure's order.", "The formation energy is relative to bcc Li, fcc Cu and trigonal Se.", "r²SCAN puts Cu's and Ag's filled d levels too high, so such a compound's gap is typically 0.6 to 1.1 eV too narrow, and can close."], "values": {"formation_energy_eV_per_atom": -1.074, "energy_above_hull_meV_per_atom": 38, "cohesive_energy_eV_per_atom": 3.35, "band_gap_eV": 2.3, "gap_is_direct": false, "least_direct_gap_eV": 2.33, "density_g_per_cm3": 3.61, "volume_Å3_per_atom": 18.56, "magnetic_order": "none", "dimensions_of_bonding": 3, "is_polar": false, "nearest_neighbours_Å": {"Cu–Se": 2.27, "Li–Se": 2.56}, "neighbours": {"Li1": "4 Se at 2.61 Å [LiSe₄ tetrahedron, angles 105 to 117°]", "Li2": "4 Se (2 at 2.56 and 2 at 2.61 Å) [LiSe₄ tetrahedron, angles 104 to 125°]", "Cu": "2 Se at 2.27 Å (180° apart)", "Se": "1 Cu at 2.27 Å and 6 Li (2 at 2.56 and 4 at 2.61 Å)"}, "shortest_distances_of_other_pairs_Å": {"Li–Li": 3.02, "Cu–Cu": 3.16, "Li–Cu": 3.17}, "lowest_mixture_of_other_formulas": [{"formula": "Li2Se", "space_group": "Fm-3m", "share_of_atoms": 0.75, "formation_energy_eV_per_atom": -1.429, "structure_is_from": "the Materials Project"}, {"formula": "Cu3Se2", "space_group": "P-42_1m", "share_of_atoms": 0.208, "formation_energy_eV_per_atom": -0.191, "structure_is_from": "the Materials Project"}, {"formula": "Cu", "share_of_atoms": 0.042}], "energy_above_that_mixture_meV_per_atom": 38}, "structure": {"cell": {"a": 5.994, "b": 11.77, "c": 6.314}, "sites": [["Li", "4a", 0, 0, 0.25], ["Li", "8g", 0, 0.2665, 0.25], ["Cu", "4d", 0.5, 0, 0], ["Se", "8j", 0.2266, 0.1333, 0]], "relaxed_in": "r²SCAN", "before_relaxation": {"source": "a calculated one, made by putting other elements into a structure from the Materials Project or the Crystallography Open Database and relaxing it with the learned potential PET-OMat", "space_group": "Ibam", "cell": {"a": 6.01, "b": 11.801, "c": 6.328}, "sites": [["Li", "4a", 0, 0, 0.25], ["Li", "8g", 0, 0.2677, 0.25], ["Cu", "4d", 0.5, 0, 0], ["Se", "8j", 0.2241, 0.134, 0]]}}, "notes_on_the_results": {"notes": ["Through its 4 Se, Li1 shares edges with 4 Li, and corners with 12 Li (Li–Se–Li 104 to 169°). Through its 4 Se, Li2 shares edges with 5 Li, and corners with 10 Li (Li–Se–Li 104 to 169°). That count leaves out Cu.", "Another structure of this formula, one built by analogy in space group Cmce, lies 4 meV per atom below the crystal, which counts as a tie, and its volume is about 8% smaller.", "No moments survive from a start with parallel spins.", "The band gap is indirect, from the zone-boundary point k = (0, 1, 0) to Γ. The least direct gap lies at the zone-boundary point k = (0, 1, 0). Here k is in the reciprocal axes of the conventional cell."]}, "run_times": {"relaxation_and_ground_state": ["r²SCAN single point, 2 runs (12 atoms): 13 s (48 k-points, spin-polarised) and 15 s (200 k-points) on 4 vCPUs (Intel Xeon).", "r²SCAN relaxation (12 atoms, 48 k-points, 5 steps): 13 s on 4 vCPUs (Intel Xeon).", "r²SCAN single point with band energies, 2 runs (12 atoms, 48 k-points): 6 s (bands at 18 k-points) and 17 s (bands at 76 k-points) on 4 vCPUs (Intel Xeon).", "Together these used 4.3 vCPU-minutes."]}}